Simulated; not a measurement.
{"formula": "La3NS3", "space_group": "Pnma", "property": "electric field gradients and quadrupole couplings", "method": {"name": "r²SCAN", "program": "dft", "known_error": "In our tests on 74 crystals, 83 quadrupole couplings of various elements lay typically 10% from the measured ones, and within 25% four times in five, though small ones can be far off."}, "notes": ["The gradients are for atoms at rest. Vzz is the tensor's principal value of largest size. A coupling is the size of eQVzz/h, for the isotope's tabulated quadrupole moment Q (Stone, IAEA, INDC(NDS)-0833, 2021). A site's number counts its element's sites in the structure's order.", "The remaining notes are on the crystal's structure and ground state.", "The gap in r²SCAN is typically 20 to 30% too narrow, by our tests."], "caution": "Some of these results are doubtful; see the notes after them.", "values": {"sites": {"La1": {"Vzz_1e21_V_per_m2": 12.7, "asymmetry": 0.92, "isotope": "139La", "quadrupole_coupling_size_MHz": 63.1, "highest_NQR_line_MHz": 12.3}, "La2": {"Vzz_1e21_V_per_m2": -10.6, "asymmetry": 0.38, "isotope": "139La", "quadrupole_coupling_size_MHz": 52.9, "highest_NQR_line_MHz": 11.2}, "La3": {"Vzz_1e21_V_per_m2": 8.12, "asymmetry": 0.45, "isotope": "139La", "quadrupole_coupling_size_MHz": 40.5, "highest_NQR_line_MHz": 8.49}, "N": {"Vzz_1e21_V_per_m2": 0.57, "asymmetry": 0.19, "Vzz_axis": "towards a neighbouring La", "isotope": "14N", "quadrupole_coupling_size_MHz": 0.283, "highest_NQR_line_MHz": 0.226}, "S1": {"Vzz_1e21_V_per_m2": -0.62, "asymmetry": 0.39, "isotope": "33S", "quadrupole_coupling_size_MHz": 1.04, "highest_NQR_line_MHz": 0.533}, "S2": {"Vzz_1e21_V_per_m2": -1.44, "asymmetry": 0.56, "isotope": "33S", "quadrupole_coupling_size_MHz": 2.42, "highest_NQR_line_MHz": 1.27}, "S3": {"Vzz_1e21_V_per_m2": -0.21, "asymmetry": 0.12, "isotope": "33S", "quadrupole_coupling_size_MHz": 0.344, "highest_NQR_line_MHz": 0.173}}}, "structure": {"cell": {"a": 12.317, "b": 4.165, "c": 13.268}, "sites": [["La", "4c", 0.0364, 0.25, 0.1522], ["La", "4c", 0.0913, 0.25, 0.626], ["La", "4c", 0.226, 0.25, 0.8693], ["N", "4c", 0.0525, 0.25, 0.7978], ["S", "4c", 0.0751, 0.25, 0.3925], ["S", "4c", 0.2681, 0.25, 0.203], ["S", "4c", 0.3579, 0.25, 0.5003]], "relaxed_in": "r²SCAN", "starting_structure": "a calculated one from the Materials Project"}, "ground_state": {"method": "r²SCAN", "program": "dft", "energy_above_hull_meV_per_atom": 0, "magnetic_order": "none"}, "notes_on_the_results": {"notes": ["By Löwdin's projections, N's p orbital along the axis of Vzz holds 1.35 electrons, and the two across it 1.37 each on average. These counts move charge from anions to cations, so they compare only between sites with like neighbours, and to about 0.03 electron. In our tests an imbalance of under 0.2 electron followed the gradient poorly.", "Where the asymmetry is near 1, Vzz's sign and axis say little."]}, "run_times": {"this_property": ["r²SCAN single point with electric field gradients (28 atoms, 81 k-points): 12 s on 16 vCPUs (AMD EPYC).", "r²SCAN single point (28 atoms, 81 k-points): 20 s on 16 vCPUs (AMD EPYC).", "Together these used 8.5 vCPU-minutes."]}}